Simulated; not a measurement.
{"formula": "ZnMnF4", "space_group": "Pnc2", "property": "electronic permittivity and Born charges", "method": {"name": "HSE06 perturbation theory, with the ions held, on the structure from r²SCAN+U (U = 1.7 eV on Mn), in its magnetic order", "program": "dft", "known_error": "In our tests of HSE06 on 15 magnetic insulators, beside four in which it gave no value or didn't finish, the electronic permittivity was typically 6% from the measured one, and no crystal's mean error was much over 10%, except in two compounds of Eu, whose values were 20 and 51% too high."}, "notes": ["The indices and the reflectance, at normal incidence, hold well below the gap and above the vibrations, and the polarisability is by Clausius and Mossotti's relation. A single permittivity is a mean over directions, and the single index and the reflectance follow from the mean electronic permittivity. The principal indices are listed lowest first, and the birefringence is their spread.", "Tensors have x along a and y in the plane of a and b, and a Born tensor is that of the atom at its site's listed position, with a row for each direction of the field. An element's sites are numbered in the structure's order.", "The structure's stability wasn't tested in HSE06.", "The remaining notes are on the crystal's structure and ground state.", "In our tests on five chlorides and bromides, the gap in r²SCAN with a U was up to 1.5 eV too narrow. We have tested no fluoride, whose gap may be several eV too narrow.", "r²SCAN+U can choose the wrong magnetic order, or give one to a crystal that really has none."], "structure": {"cell": {"a": 5.258, "b": 4.83, "c": 5.726}, "sites": [["Zn", "2a", 0, 0, 0], ["Mn", "2b", 0.5, 0, 0.3369], ["F", "4c", 0.1631, 0.2385, 0.2721], ["F", "4c", 0.3202, 0.7184, 0.5535]], "relaxed_in": "r²SCAN+U (U = 1.7 eV on Mn)", "starting_structure": "a calculated one from the Alexandria database"}, "values": {"electronic_permittivity": 2.31, "refractive_index": 1.52, "principal_refractive_indices": [1.516, 1.518, 1.53], "birefringence": 0.014, "reflectance_below_the_gap": 0.043, "electronic_polarisability_Å3_per_formula_unit": 5.29, "electronic_permittivity_tensor": [[2.34, 0, 0], [0, 2.3, 0], [0, 0, 2.31]], "born_charges_e": [{"site": "Zn", "mean": 2.31, "tensor": [[2.36, 0.03, 0], [0.07, 2.27, 0], [0, 0, 2.29]]}, {"site": "Mn", "mean": 2.35, "tensor": [[2.43, 0.08, 0], [0.1, 2.32, 0], [0, 0, 2.31]]}, {"site": "F1", "mean": -1.17, "tensor": [[-1.19, 0.22, -0.04], [0.24, -1.15, -0.3], [-0.01, -0.33, -1.16]]}, {"site": "F2", "mean": -1.16, "tensor": [[-1.2, -0.25, -0.06], [-0.25, -1.14, 0.31], [-0.02, 0.34, -1.14]]}]}, "ground_state": {"method": "r²SCAN+U", "program": "dft", "energy_above_hull_meV_per_atom": 5, "magnetic_order": "antiferromagnetic"}, "run_times": {"this_property": ["HSE06 single point (12 atoms, 3×3×3 k-mesh, spin-polarised): 28 s on 16 vCPUs (Intel Xeon).", "HSE06 DFPT permittivity and Born charges with their ground state (12 atoms, 3×3×3 k-mesh, further k-points of its own for the field's response, spin-polarised): 3.9 min on 16 vCPUs (Intel Xeon).", "Together these used 69 vCPU-minutes."]}}